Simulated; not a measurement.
{"series": "A molecule breaks one of a surface atom's bonds (the proton's relay: none; the surface: Si₀.₅Ge₀.₅(100)-(2×1), with one Cl on each dimer atom; the site: 6; the bond: to *Si (a back bond); the atom's end groups: Cl₂; the atom's bonds to the solid: 2; the earlier steps: 1 × Cl₂)", "what_changes": "the etchant", "about": "These values are gathered from the members' own records, and the series may have further members that aren't given here. A pair of members is compared in the methods that have both. The methods disagree on it if two put it in opposite orders, each by more than any stated margin, and it's otherwise too close to tell if one is within that margin. Signs are counted likewise. A percentage is null where the mean size is within the margin. Agreement between methods doesn't show that they're right.", "quantities": [{"quantity": "the barrier from the lowest earlier minimum on the surface to the saddle, in eV"}, {"quantity": "the largest rise on the whole way from the reactants to the products, any desorption included, in eV"}, {"quantity": "the saddle's energy from the gas, in eV"}, {"quantity": "the adsorption energy, in eV", "methods_and_checks": ["Plane-wave PAW DFT on slabs in VASP 6.6.1, with no zero-point terms. A learned potential proposed the structures, r²SCAN+rVV10 converged them, and any other method is a single point on those. Where 17 saddles from the same search were set against experiments, mostly for small molecules on silicon and metals, r²SCAN+rVV10's energy from the gas was off by 0.38 eV on average (70% of their mean size), and too low in 16. Against seven measured activation energies of eliminations from silanes, halodisilanes and germanes in the gas, r²SCAN+rVV10 with zero-point terms was off by 0.18 eV on average (8%), and missed our mark on the changes between like reactions (0.28 eV off, or about 100% of their mean size). On those molecules ωB97M-V (7%) and CCSD(T) (5%) met our marks. The highest step of one atom's removal didn't predict the measured activation energies of eight whole etches of Si and SiO₂, and missed our mark. Three of those, all by halogens or their atoms, had a stage for which no path to a stable product was found, and the other five were off by 0.8 eV on average (about 80%). These checks, and any counts of repeated searches, are from calculations in our DFT code, another code. The quickest 26 of 28 steps that were searched afresh in both codes had the same sort of outcome, though in one a search found only a part of the path. Their r²SCAN+rVV10 barriers and other energies differed by a mean 0.018 eV (under 2%), and by at most 0.05 eV but for two reaction energies (0.13 and 0.28 eV), whose searches probably found different products. The other 2 weren't compared. RPBE has no dispersion term, so can put a state that dispersion binds, as it does a large adsorbed molecule, far too high. The methods' agreement is therefore also counted without it. A value “on a cluster” is a hybrid's on the slab, corrected to the named method on a cluster that is cut from it, and so isn't independent of that hybrid's."], "members": [{"member": "Cl₂", "note": "Its own record lists a doubt. Its layer is crowded, and the value includes that strain or its relief.", "r²SCAN+rVV10": -0.21, "HSE06-D3(BJ)": -0.21, "rev-vdW-DF2": -0.2, "RPBE": 0.09, "ωB97M-V on a cluster": -0.19}, {"member": "HCl", "note": "Its own record lists a doubt. Its layer is crowded, and the value includes that strain or its relief.", "r²SCAN+rVV10": -0.18, "HSE06-D3(BJ)": -0.19, "rev-vdW-DF2": -0.17, "RPBE": 0.08, "ωB97M-V on a cluster": -0.17}], "agreement": {"margin": 0.03, "all methods but RPBE and ωB97M-V on a cluster": {"on_each_member's_sign": {"agree": 2, "disagree": 0}, "on_each_pair's_order": {"agree": 0, "disagree": 0, "too_close_to_tell": 1}}, "all methods": {"on_each_member's_sign": {"agree": 0, "disagree": 2}, "on_each_pair's_order": {"agree": 0, "disagree": 0, "too_close_to_tell": 1}}, "HSE06-D3(BJ) against r²SCAN+rVV10": {"on_each_member's_sign": {"agree": 2, "disagree": 0}, "on_each_pair's_order": {"agree": 0, "disagree": 0, "too_close_to_tell": 1}, "mean_difference": -0.005, "mean_absolute_difference_as_percent_of_the_mean_size": 2.6, "mean_absolute_difference_in_changes_between_members_as_percent_of_their_mean_size": null}, "rev-vdW-DF2 against r²SCAN+rVV10": {"on_each_member's_sign": {"agree": 2, "disagree": 0}, "on_each_pair's_order": {"agree": 0, "disagree": 0, "too_close_to_tell": 1}, "mean_difference": 0.01, "mean_absolute_difference_as_percent_of_the_mean_size": 5.1, "mean_absolute_difference_in_changes_between_members_as_percent_of_their_mean_size": null}, "RPBE against r²SCAN+rVV10": {"on_each_member's_sign": {"agree": 0, "disagree": 2}, "on_each_pair's_order": {"agree": 0, "disagree": 0, "too_close_to_tell": 1}, "mean_difference": 0.28, "mean_absolute_difference_as_percent_of_the_mean_size": 143.6, "mean_absolute_difference_in_changes_between_members_as_percent_of_their_mean_size": null}, "ωB97M-V on a cluster against r²SCAN+rVV10": {"on_each_member's_sign": {"agree": 2, "disagree": 0}, "on_each_pair's_order": {"agree": 0, "disagree": 0, "too_close_to_tell": 1}, "mean_difference": 0.015, "mean_absolute_difference_as_percent_of_the_mean_size": 7.7, "mean_absolute_difference_in_changes_between_members_as_percent_of_their_mean_size": null}}}, {"quantity": "the reaction energy, in eV", "methods_and_checks": ["Plane-wave PAW DFT on slabs in VASP 6.6.1, with no zero-point terms. A learned potential proposed the structures, r²SCAN+rVV10 converged them, and any other method is a single point on those. Where 17 saddles from the same search were set against experiments, mostly for small molecules on silicon and metals, r²SCAN+rVV10's energy from the gas was off by 0.38 eV on average (70% of their mean size), and too low in 16. Against seven measured activation energies of eliminations from silanes, halodisilanes and germanes in the gas, r²SCAN+rVV10 with zero-point terms was off by 0.18 eV on average (8%), and missed our mark on the changes between like reactions (0.28 eV off, or about 100% of their mean size). On those molecules ωB97M-V (7%) and CCSD(T) (5%) met our marks. The highest step of one atom's removal didn't predict the measured activation energies of eight whole etches of Si and SiO₂, and missed our mark. Three of those, all by halogens or their atoms, had a stage for which no path to a stable product was found, and the other five were off by 0.8 eV on average (about 80%). These checks, and any counts of repeated searches, are from calculations in our DFT code, another code. The quickest 26 of 28 steps that were searched afresh in both codes had the same sort of outcome, though in one a search found only a part of the path. Their r²SCAN+rVV10 barriers and other energies differed by a mean 0.018 eV (under 2%), and by at most 0.05 eV but for two reaction energies (0.13 and 0.28 eV), whose searches probably found different products. The other 2 weren't compared. RPBE has no dispersion term, so can put a state that dispersion binds, as it does a large adsorbed molecule, far too high. The methods' agreement is therefore also counted without it. A value “on a cluster” is a hybrid's on the slab, corrected to the named method on a cluster that is cut from it, and so isn't independent of that hybrid's."], "members": [{"member": "Cl₂", "note": "Its own record lists a doubt. Its layer is crowded, and the value includes that strain or its relief.", "r²SCAN+rVV10": -2.73, "HSE06-D3(BJ)": -2.6, "rev-vdW-DF2": -2.43, "RPBE": -1.3, "ωB97M-V on a cluster": -2.78}, {"member": "HCl", "note": "Its own record lists a doubt. Its layer is crowded, and the value includes that strain or its relief. It's to the lowest product found, which is at another bond or site than the path. The path's own is -0.81 eV in r²SCAN+rVV10.", "r²SCAN+rVV10": -1.1, "HSE06-D3(BJ)": -1.0, "rev-vdW-DF2": -0.86, "RPBE": -0.14}], "agreement": {"margin": 0.03, "all methods but RPBE and ωB97M-V on a cluster": {"on_each_member's_sign": {"agree": 2, "disagree": 0}, "on_each_pair's_order": {"agree": 1, "disagree": 0}}, "all methods": {"on_each_member's_sign": {"agree": 2, "disagree": 0}, "on_each_pair's_order": {"agree": 1, "disagree": 0}}, "HSE06-D3(BJ) against r²SCAN+rVV10": {"on_each_member's_sign": {"agree": 2, "disagree": 0}, "on_each_pair's_order": {"agree": 1, "disagree": 0}, "mean_difference": 0.115, "mean_absolute_difference_as_percent_of_the_mean_size": 6.0, "mean_absolute_difference_in_changes_between_members_as_percent_of_their_mean_size": 1.8}, "rev-vdW-DF2 against r²SCAN+rVV10": {"on_each_member's_sign": {"agree": 2, "disagree": 0}, "on_each_pair's_order": {"agree": 1, "disagree": 0}, "mean_difference": 0.27, "mean_absolute_difference_as_percent_of_the_mean_size": 14.1, "mean_absolute_difference_in_changes_between_members_as_percent_of_their_mean_size": 3.7}, "RPBE against r²SCAN+rVV10": {"on_each_member's_sign": {"agree": 2, "disagree": 0}, "on_each_pair's_order": {"agree": 1, "disagree": 0}, "mean_difference": 1.2, "mean_absolute_difference_as_percent_of_the_mean_size": 62.4, "mean_absolute_difference_in_changes_between_members_as_percent_of_their_mean_size": 28.8}}}]}